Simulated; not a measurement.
{"formula": "RbH2PO2", "space_group": "Pnma", "property": "point defect", "of": {"defect": "Sm on Rb's site"}, "method": {"name": "r²SCAN supercell at one k-point, searched from several starting structures in PBEsol, corrected for its size, and set against HSE06's band edges, with the 4f electrons of Sm held in the core, as many as Sm³⁺ has", "program": "VASP 6.6.1, with our DFT code for the band edges and the permittivity, and pydefect 0.10.1 for the correction", "known_error": "This sort of defect wasn't checked systematically, but donors' levels deeper than 0.1 eV were 0.4 eV from measured ones on average, and anion vacancies' 0.6 eV; any level at which the 4f shell of Sm gains or loses an electron is missing, and so is any charge that needs one; formation energies were 0.5 eV off for Schottky and Frenkel pairs, nearly all in halides, and a like calculation of neutral oxygen vacancies was 0.8 eV off."}, "notes": ["Charges from +2 to 0 were calculated, in a supercell of 48 atoms whose images lie 9.9 Å apart. There, at one mean-value k-point, away from Γ, VASP relaxed eight defect structures with PBEsol, and then, with r²SCAN, the best at each charge that the defect held. A relaxation stops, often at its first step in the second functional, once it is predicted to gain under 4 meV more in the first or 8 meV in the second, and that gain is counted. One that runs out of steps may have up to 50 meV left. The size correction (after Kumagai and Oba) uses a static permittivity of 4.4 to 4.8 by axis.", "The remaining notes are on the crystal's structure and ground state.", "The gap in r²SCAN is typically 20 to 30% too narrow, by our tests."], "caution": "Some of these results are doubtful; see the notes after them.", "structure": {"cell": {"a": 7.887, "b": 6.444, "c": 7.528}, "sites": [["Rb", "4c", 0.1293, 0.25, 0.1394], ["H", "4c", -0.0177, 0.25, 0.5547], ["H", "4c", 0.2613, 0.25, 0.5509], ["P", "4c", 0.1232, 0.25, 0.6725], ["O", "8d", 0.1251, 0.0492, 0.7746]], "relaxed_in": "r²SCAN", "starting_structure": "a measured one from the Crystallography Open Database"}, "values": {"stable_charges": null, "transition_levels": null, "formation_energy_with_fermi_level_at_valence_band_top_eV": null, "formation_energy_with_fermi_level_in_mid_gap_eV": null}, "ground_state": {"method": "r²SCAN", "program": "our DFT code", "energy_above_hull_meV_per_atom": 37, "magnetic_order": "none"}, "notes_on_the_results": {"notes": ["The band edges are HSE06's, by our DFT code, 6.8 eV apart. Aligned by the mean electrostatic potential, HSE06's valence-band top lies 0.68 eV below r²SCAN's, and its conduction-band bottom 0.31 eV above r²SCAN's, whose gap is 5.79 eV with the supercell's settings. Unless it is said below, a deep level stays put while those edges move, so its depth changes by that edge's shift.", "The defect's levels aren't settled, since at a charge of +2 and 0 the whole cell rearranged. Started from the same rearrangement, the perfect supercell gains nothing that matters in PBEsol, so the rearrangement is the defect's own, and reaches too far for this cell.", "These further numbers aren't settled. States at a charge of +2 and 0 aren't counted, since the whole cell rearranged. If they are counted, then by r²SCAN's own states, at +2 and 0, (+2/0) lies 2.50 eV below the conduction-band bottom. The formation energy in mid-gap is then 2.19 eV, under the conditions of growth that favour the defect most."]}, "run_times": {"this_property": ["Our DFT code, r²SCAN single point (24 atoms, 36 k-points): 13 s on 4 vCPUs (Intel Xeon).", "Our DFT code, HSE06 single point with band energies (24 atoms, 3×3×3 k-mesh, bands at 5 k-points): 2.6 min on 16 vCPUs (Intel Xeon).", "Our DFT code, r²SCAN single point with band energies (24 atoms, 54 k-points, bands at 4 k-points): 18 s on 4 vCPUs (Intel Xeon).", "Our DFT code, r²SCAN DFPT Γ-point phonons, permittivity and Born charges with their ground state (24 atoms, 36 k-points, further k-points of its own for the field's response): 31 s on 16 vCPUs (AMD EPYC).", "pydefect, finite-size charge corrections, 4 runs: 3 s each on 4 vCPUs (AMD EPYC), summing to 12 s.", "Its runs, timed or not, include those on the perfect crystal, and any on an element, but not those behind its hull of competing phases."]}}